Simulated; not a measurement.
{"material": "P6₃/mmc Os(10-10) on Pm-3m MgPd(100)", "family": "joints between two conductors", "design": {"substrate": "MgPd", "film": "Os", "fit": 1}, "method": "One abrupt interface between two stoichiometric slabs in vacuum, at 0 K, with the film strained to the substrate. Indices are on the axes of each space group's standard setting. Each crystal was relaxed beforehand in r²SCAN+rVV10 in VASP. The learned potential PET-MAD ranked its faces and endings, and with D3 chose the arrangement, and but for magnetic metals and some other magnets set the film's thinning and inner displacements and each slab's far face, which DFT holds as they are. r²SCAN+rVV10 in our DFT code (PAW, 480 eV, dipole correction) relaxed up to 6 Å on each side of the interface, and the same atoms of each slab alone, for up to three pairs of endings. The values are those of the pair with the highest work of separation less the cost of its two cuts, which is the potential's less what the bare slabs gain in DFT.", "check_against_measurements": {"summary": "The works were compared with published values for 30 pairs. The 6 pairs of solid elements, whose values rest on estimated surface energies, were 0.27 J/m² off (root mean square), but the 24 of a metal on a carbide, nitride or boride, mostly measured as liquid drops and then raised by 28% (the median by which the solid metals' calculated surface energies exceed their liquids' measured surface tensions), were 1.3 J/m² too high on average, and their differences hardly beat predicting none (1.15 against 1.26 J/m²). The work functions of 41 faces, nearly all of elements, were 0.31 eV off, and 0.11 eV too low on average. Works between other compounds, and the distance, are unchecked. About a fifth of the library was added after this comparison: most of its magnets, ordered alloys and semimetals, every crystal of over 24 atoms, and those with Pr, Nd or a noble gas.", "properties": {"work of separation": {"bar": "missed, with an error in a change of 1.18 J/m², against a bar of 0.45 and 1.44 for predicting no change", "least_change_taken_as_resolved": "1.45 J/m²"}, "contact potential": {"bar": "missed, with an error in a change of 0.41 eV, against a bar of 0.30 and 0.82 for predicting no change", "least_change_taken_as_resolved": "0.45 eV"}}}, "warnings": ["Nothing tests how far the two crystals would react in time, or whether this interface could be grown. Other faces, endings or oxygen contents can give very different values."], "substrate": {"formula": "MgPd", "space_group": "Pm-3m", "lattice_lengths_A": [3.142, 3.142, 3.142], "face": "(100)", "cells_in_the_ending": 1, "outer_planes_before_relaxing": "Pd, Mg at 1.6 Å", "on_the_relaxed_bare_face": "each element's outermost atom lies at a depth of 0.0 Å for Pd and 1.4 Å for Mg", "bare_work_function_eV": 4.57}, "film": {"formula": "Os", "space_group": "P6_3/mmc", "lattice_lengths_A": [2.728, 2.728, 4.315], "face": "(10-10)", "cells_in_the_ending": 1, "outer_planes_before_relaxing": "Os, Os at 0.8 Å, Os at 2.4 Å", "note": "The lattice lengths are the unstrained crystal's, and the bare levels the strained film's.", "bare_work_function_eV": 5.17}, "fit": "5 cells of Os(10-10) on 6 of MgPd(100), with [2-423] along [012], in 59.2 Å² and 98 atoms; the film is strained by +3.0% and −2.3% in the plane and −0.2% along its normal", "values": {"work_of_separation_J_per_m2": 3.87, "shortest_distance_across_A": 2.41, "contact_potential_eV": 0.6}, "standard_errors": {}, "definitions": {"work_of_separation_J_per_m2": "The energy to part the interface into two relaxed slabs, with the film still strained.", "shortest_distance_across_A": "The shortest distance between an atom of the substrate and one of the film.", "contact_potential_eV": "The film's work function less the substrate's, on the bare faces that join."}, "search": ["the learned potential PET-MAD, with D3's dispersion, relaxed 32 placings of 2 pairs of endings, and has a work of separation of 3.80 J/m² for this one", "MgPd ends, before relaxing and in one cell of its face, in Pd, Mg at 1.6 Å", "Os ends, before relaxing and in one cell of its face, in Os, Os at 0.8 Å, Os at 2.4 Å"], "other_endings": ["in the same DFT with MgPd ending in Mg, Pd at 1.6 Å, which ranks 0.90 J/m² behind: contact potential +2.04 eV and work of separation 2.99 J/m², with a bare work function of 3.13 eV for MgPd and Os–Mg nearest across (its joined cell's furthest atom, of Mg, moved 0.31 Å)"], "bonding": "shortest distance across 2.41 Å (Os–Pd, the film's atom first); contacts within 1.17 times their covalent radii and 0.7 Å of both atoms' shortest: Os–Pd 30.4 per nm² at 2.41–3.17 Å", "structure": {"cell_A": [[3.142, 6.284, 0.0], [-6.284, 6.284, 0.0], [0.0, 0.0, 35.84]], "symbols": "Mg Pd Mg Pd Mg Pd Mg Pd Mg Pd Mg Pd Mg Pd Mg Pd Mg Pd Mg Pd Mg Pd Mg Pd Mg Pd Mg Pd Mg Pd Mg Pd Mg Pd Mg Pd Mg Pd Mg Pd Mg Pd Mg Pd Mg Pd Mg Pd Os Os Os Os Os Os Os Os Os Os Os Os Os Os Os Os Os Os Os Os Os Os Os Os Os Os Os Os Os Os Os Os Os Os Os Os Os Os Os Os Os Os Os Os Os Os Os Os Os Os", "substrate_atoms": 48, "positions_from_the_learned_potential_A": [[-3.14, 3.14, 6.53], [-1.57, 4.71, 7.99], [-3.14, 3.14, 9.61], [-1.57, 4.71, 11.16], [0.0, 9.42, 12.71], [-1.61, 4.76, 14.22], [-3.0, 3.21, 15.8], [-1.62, 4.92, 17.37], [-3.14, 6.29, 6.53], [-1.57, 7.86, 7.99], [-3.14, 6.29, 9.61], [-1.57, 7.86, 11.16], [-3.18, 6.31, 12.74], [-1.57, 7.87, 14.2], [-3.26, 6.4, 16.03], [-1.3, 7.86, 16.98], [-3.14, 9.43, 6.53], [-4.71, 4.71, 7.99], [-3.14, 9.43, 9.61], [-4.71, 4.71, 11.16], [-3.14, 9.43, 12.72], [-4.69, 4.71, 14.31], [-3.13, 9.42, 15.91], [-1.41, 10.74, 17.48], [-0.0, 0.0, 6.53], [-4.71, 7.86, 7.99], [-6.28, 6.29, 9.61], [-4.71, 7.86, 11.16], [-6.26, 6.27, 12.74], [-4.74, 7.88, 14.33], [-6.15, 6.22, 16.02], [-4.93, 8.25, 17.52], [-0.0, 3.14, 6.53], [1.57, 4.71, 7.99], [0.0, 3.14, 9.61], [1.57, 4.71, 11.16], [-0.01, 3.15, 12.72], [1.6, 4.68, 14.22], [-0.19, 3.09, 15.84], [1.38, 4.68, 17.04], [-0.0, 6.29, 6.53], [-1.57, 1.57, 7.99], [0.0, 6.29, 9.61], [-1.57, 1.57, 11.16], [0.0, 6.28, 12.67], [1.59, 7.8, 14.24], [0.01, 6.23, 15.63], [1.54, 7.44, 17.48], [-1.57, 10.3, 29.31], [-2.52, 2.75, 28.65], [-3.46, 4.64, 27.09], [-1.26, 3.38, 26.31], [-1.58, 10.29, 24.71], [-2.52, 2.75, 23.94], [-3.46, 4.63, 22.35], [-1.27, 3.37, 21.56], [-1.6, 10.28, 20.06], [-2.54, 2.85, 19.22], [-0.32, 1.5, 29.31], [-4.4, 6.52, 28.65], [0.94, 2.12, 27.09], [-3.15, 7.15, 26.31], [-0.32, 1.5, 24.71], [-4.41, 6.52, 23.94], [0.94, 2.14, 22.33], [-3.16, 7.14, 21.6], [-0.32, 1.5, 19.97], [-4.39, 6.46, 19.31], [-2.2, 5.27, 29.31], [-0.0, 4.01, 28.65], [-0.95, 5.89, 27.09], [1.25, 4.64, 26.31], [-2.21, 5.27, 24.71], [-0.0, 4.01, 23.93], [-0.94, 5.89, 22.33], [1.26, 4.65, 21.53], [-2.17, 5.29, 20.03], [0.02, 3.97, 19.24], [-4.09, 9.04, 29.31], [-1.89, 7.78, 28.65], [-2.83, 9.66, 27.09], [-0.63, 8.41, 26.31], [-4.09, 9.04, 24.71], [-1.88, 7.78, 23.94], [-2.84, 9.67, 22.35], [-0.63, 8.4, 21.56], [-4.08, 9.03, 20.02], [-1.94, 7.78, 19.31], [0.31, 6.53, 29.31], [2.51, 5.27, 28.65], [1.57, 7.15, 27.09], [-5.66, 5.9, 26.31], [0.31, 6.52, 24.71], [2.5, 5.27, 23.94], [1.56, 7.15, 22.32], [-5.66, 5.91, 21.58], [0.32, 6.54, 19.96], [2.57, 5.29, 19.22]], "relaxed_positions_A": [[-3.14, 3.14, 6.53], [-1.57, 4.71, 7.99], [-3.14, 3.14, 9.61], [-1.57, 4.71, 11.16], [0.01, 9.42, 12.73], [-1.62, 4.73, 14.28], [-3.03, 3.17, 15.88], [-1.7, 4.91, 17.45], [-3.14, 6.29, 6.53], [-1.57, 7.86, 7.99], [-3.14, 6.29, 9.61], [-1.57, 7.86, 11.16], [-3.17, 6.3, 12.74], [-1.56, 7.85, 14.2], [-3.27, 6.34, 15.97], [-1.43, 7.83, 17.0], [-3.14, 9.43, 6.53], [-4.71, 4.71, 7.99], [-3.14, 9.43, 9.61], [-4.71, 4.71, 11.16], [-3.14, 9.42, 12.71], [-4.69, 4.72, 14.32], [-3.09, 9.44, 15.79], [-1.47, 10.73, 17.54], [-0.0, 0.0, 6.53], [-4.71, 7.86, 7.99], [-6.28, 6.29, 9.61], [-4.71, 7.86, 11.16], [-6.27, 6.28, 12.75], [-4.77, 7.89, 14.35], [-6.14, 6.28, 16.1], [-4.66, 8.28, 17.54], [-0.0, 3.14, 6.53], [1.57, 4.71, 7.99], [0.0, 3.14, 9.61], [1.57, 4.71, 11.16], [-0.02, 3.14, 12.75], [1.59, 4.68, 14.24], [-0.21, 3.05, 16.01], [1.48, 4.65, 17.06], [-0.0, 6.29, 6.53], [-1.57, 1.57, 7.99], [0.0, 6.29, 9.61], [-1.57, 1.57, 11.16], [0.01, 6.27, 12.69], [1.59, 7.8, 14.31], [-0.01, 6.2, 15.69], [1.41, 7.35, 17.59], [-1.56, 10.32, 29.36], [-2.5, 2.78, 28.7], [-3.44, 4.66, 27.14], [-1.25, 3.41, 26.36], [-1.56, 10.32, 24.76], [-2.5, 2.78, 23.98], [-3.45, 4.65, 22.38], [-1.24, 3.4, 21.62], [-1.6, 10.31, 20.12], [-2.53, 2.86, 19.29], [-0.3, 1.52, 29.36], [-4.39, 6.55, 28.7], [0.95, 2.15, 27.14], [-3.13, 7.18, 26.36], [-0.3, 1.52, 24.76], [-4.39, 6.55, 23.99], [0.96, 2.16, 22.37], [-3.13, 7.17, 21.65], [-0.31, 1.53, 20.01], [-4.37, 6.48, 19.36], [-2.19, 5.29, 29.36], [0.01, 4.04, 28.7], [-0.93, 5.92, 27.14], [1.27, 4.66, 26.36], [-2.19, 5.29, 24.76], [0.01, 4.03, 23.99], [-0.93, 5.91, 22.38], [1.27, 4.67, 21.6], [-2.15, 5.3, 20.08], [0.05, 4.01, 19.28], [-4.07, 9.06, 29.36], [-1.87, 7.81, 28.7], [-2.82, 9.69, 27.14], [-0.62, 8.43, 26.36], [-4.07, 9.06, 24.76], [-1.87, 7.8, 23.99], [-2.82, 9.69, 22.39], [-0.63, 8.43, 21.63], [-4.07, 9.05, 20.08], [-1.91, 7.81, 19.36], [0.33, 6.55, 29.36], [2.53, 5.29, 28.7], [1.58, 7.18, 27.14], [-5.65, 5.92, 26.36], [0.32, 6.55, 24.76], [2.52, 5.3, 23.99], [1.58, 7.18, 22.36], [-5.65, 5.93, 21.63], [0.33, 6.57, 20.03], [2.56, 5.32, 19.29]], "largest_force_eV_per_A": 0.063}, "run_times": ["structure search with the learned potential PET-MAD and D3 (98 atoms): 124 s on 16 vCPUs (AMD EPYC).", "r²SCAN+rVV10 relaxation of a slab in our DFT code, 5 runs (48 to 98 atoms): 41 to 235 s each on 16 vCPUs (AMD EPYC).", "r²SCAN+rVV10 single point of a slab in our DFT code, 5 runs (48 to 98 atoms): 37 to 261 s each on 16 vCPUs (AMD EPYC, Intel Xeon)."]}